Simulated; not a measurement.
{"formula": "Pd2PtCu5", "space_group": "I4/mmm", "property": "optical response and colour of a metal", "method": {"name": "r²SCAN", "program": "dft", "known_error": "In our tests on 21 metals, its reflectance near 633 nm missed the measured one by 4 percentage points in the median, but by 19 to 28 in copper, TiN and AuAl₂, and in an earlier test by 38 in VN."}, "notes": ["The spectrum is that of independent particles, without local fields or spin–orbit coupling. The free electrons' damping isn't calculated, but taken as 0.1 eV. The transitions between bands are smeared by 0.1 eV, and their lifetimes, which would smooth peaks and dips, are left out.", "A reflectance is a flat surface's at normal incidence, and the colour is that of its mirror reflection in daylight. They and ε are means over polarisations. The film is free-standing and has that mean ε, and the sunlight is AM1.5G. The sphere is far smaller than the wavelength, and a value for a range is a mean over photon energy.", "r²SCAN puts the filled d bands of Cu too high, so any transitions from them begin too low, in a true metal by some tenths of an eV.", "The lowest plasmon is taken as the first energy at which ε₁ rises through zero with an ε₂ under 2, or under 5 if that zero is sharp."], "values": {"unscreened_plasma_energy_of_free_electrons_eV": 5.74, "least_unscreened_plasma_energy_over_polarisations_eV": 5.62, "polarisation_of_plasmon_and_onset": "none, as they are those of the mean ε", "lowest_plasmon_eV": null, "interband_onset_eV": null, "reflectance_percent": {"450 nm": 57, "550 nm": 65, "633 nm": 68, "650 nm": 68}, "permittivity_at_633_nm": {"ε1": -13, "ε2": 19}, "interband_ε2": {"0.5 eV": 28, "0.75 eV": 36, "1 eV": 45, "1.25 eV": 32, "1.5 eV": 26, "2 eV": 18, "3 eV": 8.9, "5 eV": 5.0}, "plasmonic_quality_−ε1/ε2_at_633_nm": 0.65, "colour_CIELAB": {"L*": 84, "a*": 0, "b*": 7, "C*": 7}, "sunlight_absorbed_by_an_opaque_piece_percent": 33, "daylight_through_a_10_nm_film_percent": 27, "width_of_hyperbolic_range_eV": 0.0, "absorption_of_a_small_sphere_in_water_um2_per_um3": {"400 to 700 nm": 20, "700 to 1350 nm": 4.2}, "mean_interband_ε2_from_800_to_2500_nm": 34}, "structure": {"cell": {"a": 5.913, "c": 5.897}, "sites": [["Pd", "4c", 0, 0.5, 0], ["Pt", "2a", 0, 0, 0], ["Cu", "2b", 0, 0, 0.5], ["Cu", "8f", 0.25, 0.25, 0.25]], "relaxed_in": "r²SCAN", "starting_structure": "a calculated one from the Alexandria database"}, "ground_state": {"method": "r²SCAN", "program": "dft", "energy_above_hull_meV_per_atom": 16, "magnetic_order": "none"}, "notes_on_the_results": {"notes": ["The free electrons' plasma energy is 5.74 eV (5.6 across c and 6.0 along c). The mean ε₁ first rises through zero at 5.12 eV, but with an ε₂ of 5.1 that is too damped to count as a plasmon. The mean ε has no plasmon up to 24 eV.", "Up to 8 eV, the mean ε₂ of the transitions between bands has a local peak of 45 at 1.0 eV. It is already over 1 at 0.3 eV, the lowest energy that is looked at, so no onset is given.", "The absorption of a small sphere of it in water has no strong, clear peak between 0.5 and 5 eV, but rises to 74 μm² per μm³ by 5 eV. The sphere's plasmon needs ε₁ near −3.5 and a small ε₂.", "From 5.04 eV to 5.20 eV, ε₁ is negative for one polarisation and positive for another, and that is the widest of several such stretches. But to count as hyperbolic it has to be larger in size than ε₂ in both, and no such range is 0.05 eV wide. Within that stretch it comes nearest at 5.09 eV, where ε is −0.14 + 5.0i across c and 0.13 + 5.1i along c.", "The remaining notes are on the crystal's structure and ground state.", "Another structure of this formula, one from Alexandria in space group I4/mmm too but with its atoms arranged differently, lies 6 meV per atom below the crystal."]}, "run_times": {"this_property": ["r²SCAN single point with independent-particle optics (8 atoms, 576 k-points, 288-point k-mesh for the optics, 125 bands, k·p interpolation between the k-points): 2.2 min on 4 vCPUs (Intel Xeon)."]}}